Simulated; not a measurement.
{"material": "amorphous ZrO₂", "defect": "O vacancy", "method": "These results are calculated by density functional theory, in the hybrid HSE06 unless a key names another functional. The film is modelled by 6 periodic cells, with no surface, which were chosen from 12 for a low energy and a wide gap. First the learned potential PET-MAD-S 1.6 quenched them from the melt at about 70 K/ps, with springs to keep hot anions from pairing. r²SCAN then aged each by keeping whichever of over 100 local disturbances lowered it, and r²SCAN+rVV10 relaxed it to zero stress. Plain r²SCAN then relaxed its atoms once more. Each site is a random O atom of a cell. The film only relaxes about the defect, and isn't melted or annealed with it. The search can move the defect by a bond or more, and to another place at each charge. Our plane-wave PAW DFT code relaxed each charge at fixed volume and spin, first in r²SCAN (500 eV) from distorted starts and from the neighbouring charges' structures, and then in HSE06 (450 eV) from the best of those, at Γ. Spin–orbit coupling and zero-point motion are left out. Charged cells have Kumagai and Oba's correction, and vertical levels that of Gake et al., both in our own code, with the film's dielectric constants from perturbation theory in r²SCAN, at Γ in one to three of its cells.", "known_error": "In our tests, mostly on vacancies, H and main-group guests in oxides and nitrides, a site's thermodynamic level in HSE06 moved by 0.05 eV in VASP at the same structures (root mean square), by 0.2 in a cell four times as large, and by 0.2 with 60% more starts, which moved a mean of six sites by 0.1. Most hardly moved, and a few by 1 eV or more. Those starts moved HSE06's vertical levels by 0.4 eV, and formation energies in both HSE06 and r²SCAN by 0.2, apart from two sites in Si₃N₄. Where we compared them, HSE06's gaps of such cells lay from about 1.5 eV under measured ones (SiO₂ and AlN) to about 1 over (Nb₂O₅), so whether a level near an edge is in a real film's gap isn't settled.", "check_against_measurements": "In HSE06, eleven vertical levels in amorphous oxides were 0.9 eV from measured absorption, photoemission and detrapping energies (root mean square), which misses our bar of 0.6, though an absorption also has the attraction that these leave out. The error in a change was 1.2 eV, against 2.1 for predicting none. HSE06's thermodynamic levels in two silicate glasses failed against redox potentials in melts: under 80% of pairs were in order, and changes were worse than predicting none. A melt compensates each charge and these cells don't, and the errors follow the defect's charge, by about 1 eV for each unit.", "definitions": "A level is the Fermi level at which two relaxed charges are equal in energy, whatever barrier lies between them. A vertical level keeps the atoms of its first charge, and has no attraction between electron and hole. Each method's edges are its own highest filled and lowest empty levels of the same cell with nothing added. They can be tail states, and they and the film's own traps can lie on the miscoordinated atoms that a fast quench leaves. U is the level at which a charge gains an electron less that at which it loses one. It is given only at sites where every carrier is on or beside the defect, so its mean needn't be the difference of the mean levels. A carrier counts as spread if under about half of it lies in a sphere of 15 atoms' volume. So small a cell can't hold a shallow, hydrogen-like state. A state with no unpaired electron is spin-restricted. Each method has its own state of each charge, which is the lowest that it found, except that one with a spread carrier has to be 0.7 eV lower to count, and one with a carrier trapped elsewhere 0.5 eV. Charges that weren't tried can be lower, as the film itself can trap further carriers. A bond is any contact within 0.45 Å of the covalent radii's sum that no third atom bridges at over 80°. Formation energies have the Fermi level at the method's own valence edge, and exchange atoms with O₂ molecules. They leave out what the glass itself gained, where undoing the defect shows a gain. That as first relaxed is of the vacancy where it was made, with no search. An atom's spin or share is that in its Voronoi cell.", "charges_tried": ["+2", "+1", "0", "−1", "−2"], "site": "2 of 12", "place_angstrom": [9.06, 10.29, 1.9], "bonds_of_the_O_that_was_there_in_r2scan": "Zr at 2.05, Zr at 2.11, Zr at 2.13 Å", "the_host_cells_atoms_by_number_of_bonds_in_r2scan": {"O": {"2": 3, "3": 43, "4": 26}, "Zr": {"5": 1, "6": 15, "7": 16, "8": 4}}, "structure_before_relaxing_made_from_the_r2scan_host": {"lattice_angstrom": [[10.861, 0.151, -0.11], [0.15, 10.76, 0.045], [-0.113, 0.045, 11.464]], "positions_angstrom": {"O1": [0.73, 4.31, 7.29], "O2": [6.19, 6.11, 2.67], "O3": [8.78, 1.59, 7.95], "O4": [4.35, 8.71, 2.46], "O5": [4.2, 3.57, 3.59], "O6": [9.13, 3.8, 9.23], "O7": [7.6, 9.47, 9.8], "O8": [1.07, 7.69, 3.89], "O9": [5.86, 8.81, 6.15], "O10": [7.68, 1.45, 10.52], "O11": [7.83, 4.8, 4.19], "O12": [6.76, 4.52, 10.33], "O13": [4.13, 9.44, 11.27], "O14": [4.54, 1.29, 11.32], "O15": [1.92, 7.58, 10.97], "O16": [0.41, 2.26, 9.18], "O17": [2.06, 2.89, 0.31], "O18": [6.11, 3.83, 1.19], "O19": [1.89, 5.22, 5.14], "O20": [6.24, 3.5, 5.52], "O21": [0.19, 0.56, 0.43], "O22": [4.6, 7.07, 7.99], "O23": [7.41, 7.14, 4.8], "O24": [0.77, 10.2, 3.79], "O25": [3.66, 10.44, 4.67], "O26": [0.07, 10.2, 6.84], "O27": [3.08, 10.4, 7.68], "O28": [3.69, 4.33, 6.91], "O29": [3.76, 1.9, 5.94], "O30": [10.2, -0.07, 9.42], "O31": [2.92, 2.02, 8.66], "O32": [1.68, 2.32, 4.25], "O33": [6.6, 6.89, 9.81], "O34": [0.8, 1.76, 6.66], "O35": [5.22, 6.02, 5.3], "O36": [10.17, 5.62, 4.28], "O37": [10.24, 1.79, 2.98], "O38": [8.07, 9.63, 7.39], "O39": [2.84, 6.3, 2.16], "O40": [8.75, 6.04, 10.92], "O41": [6.71, 9.46, 3.83], "O42": [2.85, 5.44, 9.22], "O43": [2.15, 10.86, 10.16], "O44": [7.63, 2.49, 3.04], "O45": [9.8, 7.99, 6.16], "O46": [0.65, 5.04, 10.47], "O47": [8.58, 4.92, 1.79], "O48": [0.96, 8.74, 9.03], "O49": [7.55, 6.92, 7.42], "O50": [1.6, 6.89, 7.17], "O51": [6.26, 4.65, 7.89], "O52": [5.37, 1.07, 2.92], "O53": [9.03, 4.99, 6.86], "O54": [10.57, 6.73, 1.85], "O55": [10.1, 6.87, 8.51], "O56": [10.09, 3.06, 0.39], "O57": [6.09, 0.96, 6.67], "O58": [9.24, 8.35, 3.64], "O59": [0.41, 4.04, 2.4], "O60": [6.71, 10.44, 1.16], "O61": [7.72, 7.58, 1.28], "O62": [10.16, 8.82, 0.2], "O63": [8.83, 10.87, 4.72], "O64": [4.8, 6.33, 11.43], "O65": [9.67, 2.81, 5.3], "O66": [4.3, 3.73, 10.22], "O67": [3.55, 7.81, 4.91], "O68": [1.77, 8.99, 1.58], "O69": [2.76, 0.76, 2.15], "O70": [5.67, 1.89, 8.96], "O71": [5.43, 10.08, 8.53], "Zr72": [6.92, 5.76, 0.53], "Zr73": [5.48, 7.71, 4.08], "Zr74": [2.1, 3.29, 6.04], "Zr75": [3.45, 6.35, 6.39], "Zr76": [9.7, 1.86, 10.3], "Zr77": [2.2, 3.52, 9.95], "Zr78": [5.98, 2.73, 10.94], "Zr79": [10.01, 8.99, 7.95], "Zr80": [4.66, 10.47, 6.44], "Zr81": [8.51, 6.56, 3.11], "Zr82": [-0.11, 6.03, 6.3], "Zr83": [7.44, 0.43, 2.96], "Zr84": [0.94, 1.93, 1.68], "Zr85": [8.24, 5.58, 8.99], "Zr86": [4.92, 5.52, 9.45], "Zr87": [8.14, 9.26, 0.3], "Zr88": [8.09, 9.03, 5.37], "Zr89": [9.41, 3.56, 3.41], "Zr90": [4.7, 10.61, 1.38], "Zr91": [6.38, 8.25, 8.31], "Zr92": [7.22, 0.53, 8.55], "Zr93": [1.25, 6.65, 9.27], "Zr94": [5.25, 2.88, 7.09], "Zr95": [7.05, 5.39, 6.02], "Zr96": [2.51, 9.1, 3.61], "Zr97": [10.63, 8.91, 2.32], "Zr98": [10.33, 5.08, 0.46], "Zr99": [10.6, 0.93, 4.9], "Zr100": [3.9, 0.38, 9.58], "Zr101": [9.94, 3.18, 7.4], "Zr102": [0.9, 9.53, 11.03], "Zr103": [3.56, 7.54, 0.77], "Zr104": [1.12, 0.43, 8.23], "Zr105": [6.09, 3.96, 3.24], "Zr106": [1.28, 5.77, 3.23], "Zr107": [3.61, 1.68, 3.81]}}, "gap_in_hse06_ev": 5.35, "gap_in_r2scan_ev": 4.2, "levels": [{"charges": "+2/+1", "above_valence_edge_in_hse06_ev": 4.22, "below_conduction_edge_in_hse06_ev": 1.13, "above_valence_edge_in_r2scan_ev": 3.37}, {"charges": "+1/0", "above_valence_edge_in_hse06_ev": 4.21, "below_conduction_edge_in_hse06_ev": 1.14, "above_valence_edge_in_r2scan_ev": 3.31}, {"charges": "0/−1", "above_valence_edge_in_hse06_ev": 4.9, "below_conduction_edge_in_hse06_ev": 0.45, "above_valence_edge_in_r2scan_ev": 4.11}, {"charges": "−1/−2", "above_valence_edge_in_hse06_ev": 5.0, "below_conduction_edge_in_hse06_ev": 0.35, "above_valence_edge_in_r2scan_ev": 4.17}, {"charges": "+2/0", "above_valence_edge_in_hse06_ev": 4.21, "below_conduction_edge_in_hse06_ev": 1.14, "above_valence_edge_in_r2scan_ev": 3.34}], "vertical_levels": [{"from_charge": "+1", "to_charge": "+2", "above_valence_edge_in_hse06_ev": 2.9, "below_conduction_edge_in_hse06_ev": 2.45}, {"from_charge": "+1", "to_charge": "0", "above_valence_edge_in_hse06_ev": 5.16, "below_conduction_edge_in_hse06_ev": 0.19}, {"from_charge": "0", "to_charge": "+1", "above_valence_edge_in_hse06_ev": 2.87, "below_conduction_edge_in_hse06_ev": 2.47}, {"from_charge": "−1", "to_charge": "0", "above_valence_edge_in_hse06_ev": 3.93, "below_conduction_edge_in_hse06_ev": 1.42}, {"from_charge": "−2", "to_charge": "−1", "above_valence_edge_in_hse06_ev": 4.37, "below_conduction_edge_in_hse06_ev": 0.98}], "u_by_charge_in_hse06_ev": {"+1": -0.01, "0": 0.69, "−1": 0.1}, "neutral_formation_energy_as_first_relaxed_in_hse06_ev": 6.05, "neutral_formation_energy_as_first_relaxed_in_r2scan_ev": 6.2, "states_in_hse06": [{"charge": "+2", "unpaired_electrons": 0, "lowest_of_the_charges_tried_at_fermi_levels": "below 4.21 eV", "formation_energy_in_hse06_ev": -2.47, "formation_energy_in_r2scan_ev": -0.67, "correction_included_in_hse06_ev": 0.21, "unpaired_electrons_tried_in_either_method": [0], "starts": {"HSE06": 1, "r²SCAN": 8}, "largest_force_ev_per_angstrom": 0.027, "relaxed_positions_of_atoms_that_moved_over_0.15_angstrom": {"O13": [4.32, 9.41, 11.36], "O14": [4.68, 1.22, 11.38], "O31": [2.89, 1.96, 8.82], "O41": [6.62, 9.55, 3.96], "O43": [2.2, 10.73, 10.22], "O58": [9.07, 8.57, 3.38], "O60": [7.09, 10.5, 1.37], "O62": [9.99, 9.15, 0.51], "O69": [2.87, 0.63, 2.17], "Zr83": [7.34, 0.55, 3.18], "Zr87": [8.04, 9.15, 0.22], "Zr97": [10.78, 8.75, 2.43]}}, {"charge": "+1", "unpaired_electrons": 1, "carriers": "on or beside the defect", "formation_energy_in_hse06_ev": 1.75, "formation_energy_in_r2scan_ev": 2.7, "correction_included_in_hse06_ev": 0.02, "atoms_with_most_spin": [{"atom": "Zr83", "spin": 0.33, "from_where_the_vacancy_was_made_angstrom": 2.1, "bonds": "O at 2.04, O at 2.10, O at 2.10, O at 2.11, O at 2.12 Å"}, {"atom": "Zr87", "spin": 0.19, "from_where_the_vacancy_was_made_angstrom": 2.2, "bonds": "O at 1.97, O at 1.97, O at 2.01, O at 2.02 Å"}], "unpaired_electrons_tried_in_either_method": [1], "starts": {"HSE06": 1, "r²SCAN": 13}, "largest_force_ev_per_angstrom": 0.04, "relaxed_positions_of_atoms_that_moved_over_0.15_angstrom": {"O58": [9.14, 8.46, 3.5], "O60": [6.83, 10.44, 1.27], "O62": [10.08, 9.01, 0.4]}}, {"charge": "0", "unpaired_electrons": 0, "carriers": "on or beside the defect", "lowest_of_the_charges_tried_at_fermi_levels": "above 4.21 eV and below 4.90 eV", "formation_energy_in_hse06_ev": 5.95, "formation_energy_in_r2scan_ev": 6.01, "other_minima": [{"uncorrected_energy_over_this_in_hse06_ev": 0.09, "unpaired_electrons": 0}, {"uncorrected_energy_over_this_in_hse06_ev": 0.33, "unpaired_electrons": 2, "carriers": "some trapped elsewhere in the film"}, {"uncorrected_energy_over_this_in_hse06_ev": 0.98, "unpaired_electrons": 2}], "unpaired_electrons_tried_in_either_method": [0, 2], "starts": {"HSE06": 5, "r²SCAN": 23}, "largest_force_ev_per_angstrom": 0.022, "relaxed_positions_of_atoms_that_moved_over_0.15_angstrom": {"O7": [7.97, 9.37, 9.57], "O8": [1.1, 7.35, 4.43], "O9": [5.61, 8.76, 6.2], "O19": [2.03, 5.06, 5.17], "O20": [6.38, 3.53, 5.46], "O21": [0.1, 0.51, 0.64], "O23": [7.63, 7.22, 4.68], "O24": [0.9, 10.09, 4.14], "O26": [-0.08, 10.31, 6.97], "O32": [1.66, 2.19, 4.45], "O34": [0.81, 1.8, 6.81], "O35": [5.4, 6.04, 5.32], "O37": [10.37, 1.56, 2.93], "O38": [8.04, 9.71, 7.13], "O39": [2.71, 6.68, 2.33], "O41": [6.79, 9.51, 3.98], "O50": [1.74, 6.86, 7.22], "O51": [6.4, 4.67, 7.83], "O54": [10.67, 6.5, 1.8], "O55": [10.05, 6.97, 8.67], "O58": [9.5, 8.51, 3.34], "O59": [0.43, 3.88, 2.47], "O62": [10.01, 9.08, 0.47], "O63": [9.07, 10.83, 4.36], "O67": [3.66, 7.66, 4.83], "O68": [1.56, 9.18, 1.76], "O69": [2.74, 0.95, 2.09], "Zr74": [2.17, 3.26, 6.18], "Zr79": [9.79, 9.0, 8.15], "Zr81": [8.8, 6.62, 2.98], "Zr82": [0.12, 6.14, 6.18], "Zr84": [1.0, 2.05, 1.6], "Zr88": [8.47, 9.05, 5.19], "Zr91": [6.32, 8.22, 8.14], "Zr94": [5.39, 2.91, 7.01], "Zr95": [7.24, 5.42, 5.96], "Zr96": [2.37, 8.76, 3.66], "Zr97": [10.43, 10.11, 2.37], "Zr99": [10.79, 0.98, 5.06], "Zr102": [0.83, 9.51, 11.17], "Zr104": [1.05, 0.4, 8.36]}}, {"charge": "−1", "unpaired_electrons": 1, "carriers": "on or beside the defect", "lowest_of_the_charges_tried_at_fermi_levels": "above 4.90 eV and below 5.00 eV", "formation_energy_in_hse06_ev": 10.86, "formation_energy_in_r2scan_ev": 10.12, "correction_included_in_hse06_ev": 0.11, "atoms_with_most_spin": [{"atom": "Zr97", "spin": 0.35, "from_where_the_vacancy_was_made_angstrom": 1.3, "bonds": "O at 2.14, O at 2.14, O at 2.18, O at 2.19, O at 2.35, O at 2.39 Å"}, {"atom": "Zr96", "spin": 0.14, "from_where_the_vacancy_was_made_angstrom": 4.6, "bonds": "O at 2.05, O at 2.06, O at 2.11, O at 2.18, O at 2.29, O at 2.30, O at 2.51 Å"}, {"atom": "Zr87", "spin": 0.11, "from_where_the_vacancy_was_made_angstrom": 2.2, "bonds": "O at 1.99, O at 1.99, O at 2.02, O at 2.18 Å"}, {"atom": "Zr102", "spin": 0.1, "from_where_the_vacancy_was_made_angstrom": 3.6, "bonds": "O at 2.04, O at 2.08, O at 2.09, O at 2.14, O at 2.25, O at 2.25, O at 2.37 Å"}], "other_minima": [{"uncorrected_energy_over_this_in_hse06_ev": -0.24, "unpaired_electrons": 1, "carriers": "some trapped elsewhere in the film"}, {"uncorrected_energy_over_this_in_hse06_ev": 0.17, "unpaired_electrons": 1}], "unpaired_electrons_tried_in_either_method": [1], "starts": {"HSE06": 3, "r²SCAN": 30}, "largest_force_ev_per_angstrom": 0.024, "relaxed_positions_of_atoms_that_moved_over_0.15_angstrom": {"O4": [4.65, 8.61, 2.48], "O7": [7.99, 9.41, 9.56], "O8": [1.05, 7.39, 4.43], "O9": [5.55, 8.74, 6.22], "O13": [4.37, 9.35, 11.18], "O17": [2.0, 3.04, 0.28], "O19": [2.03, 5.12, 5.12], "O21": [0.3, 0.34, 0.94], "O23": [7.59, 7.23, 4.71], "O24": [0.97, 10.17, 4.03], "O26": [-0.06, 10.34, 7.01], "O30": [10.24, 0.11, 9.62], "O31": [2.81, 1.95, 8.8], "O32": [1.66, 2.24, 4.38], "O34": [0.86, 1.82, 6.79], "O35": [5.36, 6.06, 5.33], "O37": [10.31, 1.66, 2.98], "O38": [8.03, 9.73, 7.13], "O39": [2.64, 6.83, 2.33], "O41": [6.79, 9.57, 4.09], "O42": [2.83, 5.51, 9.36], "O43": [2.17, 10.76, 10.3], "O45": [9.93, 8.02, 6.31], "O48": [0.81, 8.79, 9.15], "O52": [5.26, 0.98, 2.86], "O54": [10.62, 6.52, 1.76], "O55": [10.0, 7.01, 8.75], "O58": [9.45, 8.45, 3.39], "O62": [10.01, 9.13, 0.48], "O63": [9.12, 10.82, 4.38], "O68": [2.54, 9.39, 1.47], "O69": [2.8, 1.12, 2.09], "Zr73": [5.58, 7.83, 4.18], "Zr76": [9.5, 1.97, 10.17], "Zr79": [9.79, 9.04, 8.21], "Zr81": [8.69, 6.61, 2.99], "Zr82": [0.13, 6.19, 6.13], "Zr83": [7.25, 0.41, 2.94], "Zr88": [8.51, 9.05, 5.21], "Zr90": [4.49, 10.55, 1.4], "Zr91": [6.29, 8.21, 8.16], "Zr92": [7.18, 0.53, 8.39], "Zr95": [7.2, 5.43, 5.98], "Zr96": [2.39, 8.77, 3.56], "Zr97": [10.27, 10.16, 2.4], "Zr99": [10.82, 0.97, 5.04], "Zr102": [0.91, 9.51, 11.28], "Zr103": [3.69, 7.65, 0.76], "Zr104": [1.07, 0.45, 8.41]}}, {"charge": "−2", "unpaired_electrons": 0, "carriers": "on or beside the defect", "lowest_of_the_charges_tried_at_fermi_levels": "above 5.00 eV", "formation_energy_in_hse06_ev": 15.86, "formation_energy_in_r2scan_ev": 14.29, "correction_included_in_hse06_ev": 0.34, "other_minima": [{"uncorrected_energy_over_this_in_hse06_ev": -0.45, "unpaired_electrons": 0, "carriers": "some trapped elsewhere in the film"}], "unpaired_electrons_tried_in_either_method": [0], "starts": {"HSE06": 3, "r²SCAN": 31}, "largest_force_ev_per_angstrom": 0.027, "relaxed_positions_of_atoms_that_moved_over_0.15_angstrom": {"O2": [6.25, 5.96, 2.62], "O4": [4.69, 8.59, 2.48], "O7": [7.97, 9.41, 9.56], "O8": [1.01, 7.38, 4.46], "O9": [5.53, 8.75, 6.22], "O10": [7.55, 1.4, 10.45], "O13": [4.41, 9.34, 11.15], "O17": [1.99, 3.04, 0.29], "O19": [2.03, 5.13, 5.1], "O21": [0.3, 0.34, 0.96], "O23": [7.55, 7.23, 4.71], "O24": [0.97, 10.19, 4.04], "O26": [-0.06, 10.33, 7.02], "O30": [10.2, 0.13, 9.59], "O31": [2.8, 1.93, 8.85], "O34": [0.85, 1.82, 6.79], "O38": [8.01, 9.73, 7.14], "O39": [2.64, 6.84, 2.32], "O41": [6.79, 9.59, 4.11], "O42": [2.81, 5.5, 9.35], "O43": [2.15, 10.72, 10.31], "O45": [9.91, 8.02, 6.34], "O48": [0.79, 8.77, 9.18], "O54": [10.59, 6.52, 1.74], "O55": [9.96, 7.01, 8.78], "O58": [9.42, 8.43, 3.42], "O62": [9.98, 9.12, 0.42], "O63": [9.11, 10.81, 4.43], "O68": [2.65, 9.42, 1.45], "O69": [2.81, 1.12, 2.09], "Zr73": [5.53, 7.88, 4.23], "Zr76": [9.49, 1.97, 10.17], "Zr79": [9.77, 9.05, 8.26], "Zr81": [8.64, 6.6, 2.99], "Zr82": [0.14, 6.22, 6.1], "Zr83": [7.27, 0.4, 2.94], "Zr88": [8.5, 9.03, 5.22], "Zr90": [4.52, 10.56, 1.41], "Zr91": [6.28, 8.22, 8.18], "Zr92": [7.17, 0.54, 8.38], "Zr96": [2.34, 8.8, 3.5], "Zr97": [10.28, 10.13, 2.39], "Zr99": [10.79, 0.96, 5.06], "Zr102": [0.92, 9.45, 11.4], "Zr103": [3.74, 7.65, 0.77], "Zr104": [1.05, 0.44, 8.43]}}]}